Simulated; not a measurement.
{"formula": "TiO2", "space_group": "Pbcn", "property": "point defect", "of": {"defect": "C on O's site"}, "method": {"name": "r²SCAN supercell at one k-point, searched from several starting structures in PBEsol, relaxed in VASP, given its energies by single points in our DFT code, corrected for its size, and set against HSE06's band edges", "program": "VASP 6.6.1 for the supercells' structures, with our DFT code for their energies, our DFT code for the band edges and the permittivity, and pydefect 0.10.1 for the correction", "known_error": "Twenty-four acceptors' levels were 0.26 eV from measured ones on average, and mostly too deep; formation energies were 0.5 eV off for Schottky and Frenkel pairs, nearly all in halides, and a like calculation of neutral oxygen vacancies was 0.8 eV off. All those tests but the oxygen vacancies' had VASP's energies for the supercells, and not our DFT code's. The cells weren't relaxed again in our DFT code, which would usually change the energies only slightly. A capture's relaxation and emission peak are more sensitive to that."}, "notes": ["Charges from +4 to −2 were calculated, in a supercell of 96 atoms whose images lie 10.6 Å apart. There, at one mean-value k-point, away from Γ, VASP relaxed 22 defect structures with PBEsol, and then, with r²SCAN, the best at each charge that the defect held. A relaxation stops, often at its first step in the second functional, once it is predicted to gain under 4 meV more in the first or 8 meV in the second, and that gain is counted. One that runs out of steps may have up to 50 meV left. The size correction (after Kumagai and Oba) uses a static permittivity of 31 to 88 by axis.", "No charge more positive than +4 was calculated, though it may reach one, so a level may be missing, and the formation energy too high. Only the nearest neighbours are listed, so longer bonds may be left out. In such a compound of Ti, HSE06's gap may be too wide as well as too narrow, and the levels' depths err with it. The edges' error also passes into the formation energies of charged states, and of those with a shallow or localised carrier.", "The remaining notes are on the crystal's structure and ground state.", "A real form can lie above another if it is made at high pressure or temperature. DFT can also misrank two forms, as r²SCAN puts rutile above anatase, and hcp Co above bcc.", "In a wide-gap oxide of Ti, V, Nb, Ta, Mo or W, the gap in r²SCAN is typically 0 to 15% below the measured edge of absorption, by our tests."], "values": {"host_band_gap_eV": 4.19, "stable_charges": [4, -2], "further_charges_may_be_stable": true, "transition_levels": [{"charges": "+4/-2", "above_valence_band_eV": 2.93, "below_conduction_band_eV": 1.26}], "formation_energy_with_fermi_level_at_valence_band_top_eV": {"+4": -7.86, "+3": -4.74, "+2": -1.79, "+1": null, "0": 3.96, "-1": 7.07, "-2": 9.72}, "formation_energy_with_fermi_level_in_mid_gap_eV": null, "growth_for_these_energies": {"favours_the_defect": "most", "chemical_potentials_from_elements_at_0_K_eV": {"C": 0.0, "O": -3.87}, "in_equilibrium_with": ["elemental C", "solid Ti₆O₁₁ from the Materials Project"]}, "capture_of_a_carrier": {"charge_before": -2, "captures": "hole", "zero_phonon_line_eV": 2.64, "relaxation_energy_eV": 0.78, "mean_phonon_energy_meV": 62, "huang_rhys_factor": 12.6, "classical_barrier_to_nonradiative_capture_eV": 1.11, "emission_peak_if_radiative_eV": 1.86, "emission_width_at_300_K_eV": 0.57}}, "structure": {"cell": {"a": 4.545, "b": 5.513, "c": 4.894}, "sites": [["Ti", "4c", 0, 0.1757, 0.25], ["O", "8d", 0.2289, 0.1182, 0.5808]], "relaxed_in": "r²SCAN", "starting_structure": "a measured one from the Crystallography Open Database"}, "ground_state": {"method": "r²SCAN", "program": "our DFT code", "energy_above_hull_meV_per_atom": 8, "magnetic_order": "none"}, "notes_on_the_results": {"notes": ["Aligned by the mean electrostatic potential, HSE06's valence-band top lies 0.61 eV below r²SCAN's, and its conduction-band bottom 0.56 eV above r²SCAN's, whose gap is 3.02 eV with the supercell's settings. Unless it is said below, a deep level stays put while those edges move, so its depth changes by that edge's shift.", "The formation energies and levels are from single points in our DFT code with r²SCAN, at the same k-point, on the structures that VASP relaxed: the perfect cell's and the defect's at charges of +4, +3, +2, +1, 0, −1 and −2. The elements' energies are our DFT code's too, as the chemical potentials are. The structures, the spins, the orbitals that decide which states count and the relaxation that follows a capture are VASP's. So are r²SCAN's own gap and band edges above, and the energy by which the perfect crystal traps a carrier, which therefore compares only roughly with the energies here.", "The level (+4/−2) takes more than one electron at once, but a charge between may be stable, so a negative U isn't shown.", "At a charge of −2, it has 3 Ti at 1.92 Å, where O had 3 Ti at 1.87 to 2.10 Å. At a charge of +4, it has 2 O at 1.32 Å, where O had 3 Ti at 1.87 to 2.10 Å (of which 3 Ti are now 2.44 to 3.03 Å away), and lies 1.4 Å off the site, and one O atom has moved 0.8 Å towards the defect's site.", "At a charge of 0 it or the atoms near it can rearrange, but the best such structure that was found misses being stable by 0.10 eV where it comes nearest: it has 1 O at 1.42 Å and 3 Ti at 2.05 to 2.09 Å, where O had 3 Ti at 1.87 to 2.10 Å, and lies 0.7 Å off the site.", "At a charge of −2 the defect can capture a hole from the valence-band top, which frees 2.64 eV. The atoms then move, by 2.0 amu^½ Å in mass-weighted distance, and give 0.78 eV to phonons, so the emission peaks at 1.86 eV. Of that relaxation, 0.23 eV is the correction for the cell's size, mostly for the ions' polarisation beyond it. The motion and its forces are only those within the cell. By the forces that set off that motion, the phonons' mean energy is 62 meV, and so the Huang–Rhys factor is 13. That makes the band 0.52 eV wide at half its height in the cold, and 0.57 eV at 300 K. The two states' parabolas cross 1.1 eV up, which is the classical barrier to capture without light. Any error in HSE06's gap passes into these energies. This capture is at the level (−1/−2), 2.64 eV above the valence-band top and 1.55 eV below the conduction-band bottom. That isn't among the levels above, since the state at a charge of −1 misses being stable by 0.29 eV where it comes nearest. In that state, with one unpaired electron and 50% of the atoms' spin on one C, it has 3 Ti at 1.97 to 2.01 Å, where O had 3 Ti at 1.87 to 2.10 Å. Stiff modes rule the phonons' mean energy, so the Huang–Rhys factor is a lower bound. The hole is taken from its band's edge, though by this method it first traps itself in this crystal, by 0.31 eV, which would lower the zero-phonon line by as much. In our tests in GaN, this method's emission peaks were 0.15 to 0.9 eV too low.", "O₂ is taken as no richer than at 1000 K and 1 bar, and all else is at 0 K. With the Fermi level near enough to the valence-band top its energy is below zero, so it would form until it had pushed the Fermi level back.", "With two or more holes, this defect may have a lower structure than the search found, since the atoms around it can then bond or move in more ways than were tried. So the values that this is likeliest to change aren't given, and the others are for the structures that were found.", "The remaining notes are on the crystal's structure and ground state.", "The crystal lies 8 meV per atom above another structure of this formula, a measured one (COD 7206075) in space group I4_1/amd."]}, "run_times": {"this_property": ["Our DFT code, r²SCAN single point, 9 runs: from 7 s (12 atoms, 72 k-points) to 2.3 min (96 atoms, 1 k-point, spin-polarised, charged cell) on 4 vCPUs, summing to 9.3 min.", "Our DFT code, HSE06 single point with band energies (12 atoms, 54 k-points, bands at 4 k-points): 35 s on 16 vCPUs (AMD EPYC).", "Our DFT code, r²SCAN single point with band energies (12 atoms, 192 k-points, bands at 4 k-points): 8 s on 4 vCPUs (AMD EPYC).", "Our DFT code, r²SCAN DFPT Γ-point phonons, permittivity and Born charges with their ground state (12 atoms, 72 k-points, further k-points of its own for the field's response): 19 s on 16 vCPUs (AMD EPYC).", "pydefect, finite-size charge corrections, 26 runs: 2 to 3 s each on 4 vCPUs (AMD EPYC), summing to 57 s.", "Its runs, timed or not, include those on the perfect crystal, and any on an element, but not those behind its hull of competing phases."]}}